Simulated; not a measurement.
{"formula": "LiUCl4", "space_group": "I4_1/a", "property": "band gap", "method": {"name": "HSE06, without phonons or spin–orbit coupling", "program": "dft", "known_error": "We have no test on such magnets, and in our tests on four magnetic dioxides of actinides HSE06 missed the measured gap by 0.3 eV on average."}, "notes": ["The least direct gap is taken within one spin.", "HSE06's band edges were sought on its k-mesh, at points where the ground state's bands lie at or near their edges, and where its own levels pointed to a narrower gap. So a place that symmetry doesn't fix is usually taken from those bands, and is only rough.", "Spin–orbit coupling, which is left out, splits a partly filled f shell, and may change this gap markedly.", "Coordinates of k are in the reciprocal axes of the conventional cell.", "The remaining notes are on the crystal's structure and ground state.", "The ground state's moments on uranium are the spins alone, without the orbital moments that spin–orbit coupling brings. The real moments on uranium, and their order, may be quite different, or they may vanish.", "r²SCAN+U can choose the wrong magnetic order, or give one to a crystal that really has none."], "caution": "Some of these results are doubtful; see the notes after them.", "structure": {"origin_choice": 2, "cell": {"a": 6.567, "c": 13.614}, "sites": [["Li", "4a", 0, 0.25, 0.125], ["U", "4b", 0, 0.25, 0.625], ["Cl", "16f", 0.1691, 0.0241, 0.7915]], "relaxed_in": "r²SCAN+U (U = 1 eV on uranium)", "starting_structure": "a calculated one from the Alexandria database"}, "values": {"band_gap_eV": 3.41, "gap_type": "indirect", "valence_top_at": "zone-boundary point k = (0, 0, 1)", "conduction_bottom_at": "Γ", "least_direct_gap_eV": 3.46, "least_direct_gap_at": "near k = (0.1, 0.1, 1)", "band_gap_with_spin_orbit_eV": null, "sizes_of_the_largest_moments_within_atomic_spheres_μB": {"U": 2.75}}, "ground_state": {"method": "r²SCAN+U", "program": "dft", "energy_above_hull_meV_per_atom": 16, "band_gap_eV": 2.36, "band_gap_with_spin_orbit_eV": 2.25, "magnetic_order": "ferromagnetic"}, "notes_on_the_results": {"notes": ["Both edges belong to the majority spin.", "HSE06's state is the lower of two that were found with the d or f orbitals filled differently, by 5 meV per atom.", "HSE06 with spin–orbit coupling isn't set up here for magnets. The change that the coupling makes in r²SCAN+U would leave a gap of 3.30 eV, but what it does to this partly filled shell there needn't hold in HSE06."]}, "run_times": {"this_property": ["HSE06 single point with band energies, 2 runs (12 atoms, 32 k-points, bands at 3 k-points, spin-polarised): 3.3 to 3.8 min each on 16 vCPUs (Intel Xeon).", "PBEsol+U single point, 2 runs (12 atoms, 16 k-points, spin-polarised): 11 to 26 s each on 4 vCPUs (Intel Xeon).", "PBEsol+U search for the lowest filling of the orbitals (12 atoms, 16 k-points, spin-polarised, light settings): 50 s on 4 vCPUs (Intel Xeon).", "Together these used 2.0 vCPU-hours."]}}